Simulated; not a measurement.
{"formula": "BaAgSnTe3", "space_group": "P2_1/m", "property": "plasma frequency and Fermi velocity", "method": {"name": "r²SCAN+rVV10", "program": "The DFT code and BoltzTraP2 26.3.1", "known_error": "In our tests on 28 metals, its plasma frequencies missed the measured ones by 13% in the median and were mostly too high, most of all in the magnets Fe and FeSn, at 1.7 and 2.6 times the measured."}, "notes": ["BoltzTraP2 interpolated the bands from 396 irreducible k-points. The sums over the Fermi surface are at 300 K, without spin–orbit coupling. The plasma frequency is Drude's, unscreened. All electrons are taken to have one mean free path λ, which isn't calculated. Correlations that make electrons heavier are left out."], "structure": {"cell": {"a": 9.136, "b": 4.545, "c": 9.788, "beta": 104.85}, "sites": [["Ag", "2e", 0.0689, 0.25, 0.08], ["Ba", "2e", 0.1867, 0.25, 0.7541], ["Sn", "2e", 0.6633, 0.25, 0.6395], ["Te", "2e", 0.1135, 0.25, 0.3795], ["Te", "2e", 0.5544, 0.25, 0.3238], ["Te", "2e", 0.7492, 0.25, 0.9604]], "relaxed_in": "r²SCAN+rVV10", "starting_structure": "a calculated one from the Alexandria database"}, "values": {"plasma_frequency_eV": 1.38, "rms_fermi_velocity_1e5_m_per_s": 2.47, "resistivity_times_mean_free_path_1e-16_ohm_m2": 68.4, "lowest_plasma_frequency_eV": 1.1, "highest_plasma_frequency_eV": 1.55, "resistivity_times_mean_free_path_along_best_axis_1e-16_ohm_m2": 53.3, "resistivity_times_mean_free_path_along_worst_axis_1e-16_ohm_m2": 107}, "ground_state": {"method": "r²SCAN+rVV10", "program": "dft", "energy_above_hull_meV_per_atom": 56, "magnetic_order": "none"}, "notes_on_the_results": {"notes": ["The plasma frequency is 1.55 eV at 6° from c, 1.45 along b and 1.10 at 6° from the normal to the bc plane, with a root mean square of 1.38. On their own k-mesh, these sums have 0.39 states per eV and atom at the Fermi level.", "The resistivity times λ is 53.3 × 10⁻¹⁶ Ω m² along c, 63.3 along b and 107 normal to the bc plane, with a harmonic mean of 68.4."]}, "run_times": {"this_property": ["r²SCAN+rVV10 single point with band energies, 5 runs (12 atoms, 120 k-points): from 15 s (bands at 59 k-points) to 43 s (bands at 320 k-points) on 16 vCPUs (AMD EPYC), summing to 2.4 min.", "BoltzTraP2, band interpolation and Boltzmann transport, 3 runs (12 atoms): from 2 s (3 bands, 59 irreducible k-points) to 2 s (4 bands, 396 irreducible k-points) on 4 vCPUs (Intel Xeon), summing to 6 s.", "Together these used 39 vCPU-minutes."]}}